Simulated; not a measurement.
{"reaction": "WF4(OH)2 → WF3(OH)2 + F", "what": "Loss of F from tetrafluorodihydroxotungsten as a radical, in the gas", "ligands": {"OH": "hydroxo"}, "about": "Each species is calculated as one uncharged molecule in vacuum, in its lowest form found, whatever its form in a real solid, liquid or vapour. Molecules are chosen to fill series, and some have never been made.", "series": ["Loss of F from WFₙ(OH)₆₋ₙ as a radical, in the gas"], "method": {"program": "The DFT code, in Gaussian basis sets, with all electrons and scalar relativity (X2C).", "structures": "Shapes, conformers and spins were searched with the learned potential OrbMol-v2. The lowest few of each spin were then relaxed in PBE0-D3(BJ), which also gave the harmonic vibrations. That used x2c-TZVPPall on C and H, and the energies' basis on other atoms.", "energies": "Single points on those structures, each with a search for lower electronic states, in x2c-TZVPPall (quadruple zeta from K on) with added diffuse functions, and with no counterpoise correction. Open shells are unrestricted, and so is a singlet where that lowers it. Each species has the spin that is lowest in ωB97M-V, which is the main method. ωB97M(2) is a double hybrid. Its second-order term can fail badly for a partly filled d shell, above all in the first row.", "CCSD(T)": "On restricted Hartree–Fock orbitals, in x2c-TZVPPall, plus MP2's change on going to x2c-QZVPPall with added diffuse functions. Hf to Hg instead have cc-pwCVTZ-PP and cc-pwCVQZ-PP, with core potentials. The valence is correlated, with any shells just under it, and the rest is frozen. It isn't extrapolated to a complete basis.", "thermal_terms": "An ideal gas at 1 bar, of rigid rotors with PBE0-D3(BJ)'s unscaled harmonic vibrations. The entropy of modes under about 100 cm⁻¹ is damped by Grimme's formula. Only one conformer counts, so entropies and free energies of floppy molecules are rough. All the methods share these terms, and the spin–orbit shift.", "charges_and_bond_orders": "Intrinsic charges and spin populations come from the DFT code's own form of intrinsic atomic orbitals, and bond orders are Wiberg–Mayer indices in similar orbitals.", "spin_orbit_coupling": "Its shift is that of self-consistent two-component PBE0, in a triple-zeta basis with spin–orbit core potentials on heavy atoms. A light degenerate radical has its first-order lowering instead, and a free F, Cl or Br atom has its hydride's shift plus that lowering (an atom's from the DFT code's built-in PBE atom)."}, "check_against_measurements": "On 30 measured transition metals' bond enthalpies (nearly all to F, Cl or methyl, and none of them to Zr or Hf), ωB97M-V is off by a mean of 18 kJ/mol (4.8%), and passes the marks that were set beforehand. Its changes between like molecules are 23% off, and 47 of the 49 clear ones have the right sign. The other methods' mean errors are PBE0-D3(BJ) 3.7%, r²SCAN-D4 6.2%, ωB97M(2) 5.3%, CCSD(T) 3.8% on 25. CCSD(T)'s leaves out 1 case with a free Cu atom or opposed spins, withheld by a rule made after this check showed that such values can be far off.", "check_of_the_search": "Of 139 random reactions that were searched again, with 2.5 times the effort and other random starts, 0 of 263 species and 2 of 32 saddles came out over 4 kJ/mol lower. The largest fall in a barrier was 41 kJ/mol (13%). The reaction enthalpies moved by a mean of 0.1 kJ/mol (0.04%). That leaves out 1 whose repeat hadn't ended.", "products_less_reactants": {"enthalpy_at_298_K_kJ_per_mol": {"ωB97M-V": 442.4, "PBE0-D3(BJ)": 446.0, "r²SCAN-D4": 486.8, "ωB97M(2)": 451.2, "CCSD(T)": 453.0}, "agreement": "The 5 values agree on its sign. They span 44 kJ/mol, or 10% of ωB97M-V's.", "its_parts_kJ_per_mol": {"ωB97M-V electronic energy": 451.7, "spin–orbit shift": -7.5, "PBE0-D3(BJ) zero-point energy": -4.9, "heating to 298 K": 3.1}, "PBE0-D3(BJ)_entropy_at_298_K_J_per_mol_K": 138, "ωB97M-V_Gibbs_energy_at_1_bar_kJ_per_mol": {"298 K": 401, "500 K": 374, "700 K": 346}, "D3(BJ)_dispersion's_part_of_PBE0's_value_kJ_per_mol": 2.9}, "the_broken_bond_in_PBE0-D3(BJ)": {"ligand": "F", "distances_Å": {"W–F": 1.865}, "bond_order": 0.73, "relaxed_force_constant_N_per_m": 410, "ligand's_intrinsic_charge_e": -0.47, "ligand's_Bader_charge_e": -0.64, "electronic_energy_to_part_the_unrelaxed_fragments_kJ_per_mol": 549, "their_relaxation_afterwards_kJ_per_mol": {"the rest": -93, "the ligand": 0}}, "ceilings_on_the_rate": {"method": "A rough ceiling, as no path was searched: the equilibrium constant, times the rate at which the two products would rejoin if every collision of hard spheres 5 Å across did so, and at most kT/h. A barrier to rejoining, a change of spin or the need to line up makes the real rate lower, perhaps by powers of ten. It's the forward rate alone, in the high-pressure limit, so a small molecule at a reactor's pressure can be far slower, and a surface far faster. The rates aren't checked against measurements, and an error of 10 kJ/mol changes one 8-fold at 300 °C. The methods share their entropies, whose error can be tenfold too, and isn't in the spread.", "200 °C": {"log10_of_the_rate_per_s": {"ωB97M-V": -31.7, "PBE0-D3(BJ)": -32.1, "r²SCAN-D4": -36.6, "ωB97M(2)": -32.7, "CCSD(T)": -32.9}, "spread_across_methods_in_powers_of_ten": 4.9, "in_ωB97M-V": {"set_by": "the products' parting", "ΔH_kJ_per_mol": 442, "log10_of_the_prefactor_of_exp(−ΔH/RT)_per_s": 17.1}}, "300 °C": {"log10_of_the_rate_per_s": {"ωB97M-V": -23.2, "PBE0-D3(BJ)": -23.6, "r²SCAN-D4": -27.3, "ωB97M(2)": -24.0, "CCSD(T)": -24.2}, "spread_across_methods_in_powers_of_ten": 4.0, "in_ωB97M-V": {"set_by": "the products' parting", "ΔH_kJ_per_mol": 442, "log10_of_the_prefactor_of_exp(−ΔH/RT)_per_s": 17.0}}, "400 °C": {"log10_of_the_rate_per_s": {"ωB97M-V": -17.3, "PBE0-D3(BJ)": -17.6, "r²SCAN-D4": -20.7, "ωB97M(2)": -18.0, "CCSD(T)": -18.1}, "spread_across_methods_in_powers_of_ten": 3.4, "in_ωB97M-V": {"set_by": "the products' parting", "ΔH_kJ_per_mol": 441, "log10_of_the_prefactor_of_exp(−ΔH/RT)_per_s": 17.0}}}, "species": [{"species": "WF4(OH)2", "name": "tetrafluorodihydroxotungsten", "formula": "H2F4O2W", "spin": "singlet", "starts_relaxed": {"by the learned potential": 32, "by DFT, until clearly higher": 3}, "in_PBE0-D3(BJ)": {"bonds_to_the_centre": [{"ligand": "F", "count": 2, "distances_Å": {"W–F": 1.853}, "bond_order": 0.75, "relaxed_force_constant_N_per_m": 454, "ligand's_intrinsic_charge_e": -0.45}, {"ligand": "F", "count": 1, "distances_Å": {"W–F": 1.865}, "bond_order": 0.73, "relaxed_force_constant_N_per_m": 410, "ligand's_intrinsic_charge_e": -0.47}, {"ligand": "F", "count": 1, "distances_Å": {"W–F": 1.843}, "bond_order": 0.78, "relaxed_force_constant_N_per_m": 468, "ligand's_intrinsic_charge_e": -0.44}, {"ligand": "OH", "count": 1, "distances_Å": {"W–O": 1.844}, "bond_order": 1.05, "relaxed_force_constant_N_per_m": 408, "ligand's_intrinsic_charge_e": -0.25}, {"ligand": "OH", "count": 1, "distances_Å": {"W–O": 1.86}, "bond_order": 1.01, "relaxed_force_constant_N_per_m": 412, "ligand's_intrinsic_charge_e": -0.27}], "angles_degrees": {"F–W–F": [85, 86, 87, 88, 96, 173], "F–W–O": [84, 86, 91, 92, 95, 98, 169, 173], "O–W–O": [93]}, "centre's_charge_e": {"intrinsic": 2.35, "Bader": 3.47}, "dipole_moment_D": 3.03, "highest_filled_level_eV": -10.68, "orbital_gap_eV": 7.11, "zero_point_energy_kJ_per_mol": 96.2, "entropy_at_298_K_J_per_mol_K": 399, "strongest_harmonic_infrared_bands_[cm⁻¹,km/mol]": [[642, 147], [686, 352], [706, 220], [3901, 281], [3921, 272]], "atoms_Å": "W 0.000 0.000 0.000; F 1.605 0.642 -0.667; F -0.504 -0.113 -1.792; F -0.473 1.769 0.210; F 0.694 -1.716 -0.179; O 0.497 -0.109 1.772; H 0.877 -0.810 2.304; O -1.736 -0.575 0.336; H -2.416 -0.713 -0.327"}}, {"species": "WF3(OH)2", "name": "trifluorodihydroxotungsten", "formula": "H2F3O2W", "spin": "doublet", "⟨S²⟩_in_ωB97M-V": 0.752, "starts_relaxed": {"by the learned potential": 32, "by DFT, until clearly higher": 7}, "in_PBE0-D3(BJ)": {"bonds_to_the_centre": [{"ligand": "F", "count": 2, "distances_Å": {"W–F": 1.894}, "bond_order": 0.71, "relaxed_force_constant_N_per_m": 411, "ligand's_intrinsic_charge_e": -0.52}, {"ligand": "F", "count": 1, "distances_Å": {"W–F": 1.824}, "bond_order": 0.82, "relaxed_force_constant_N_per_m": 508, "ligand's_intrinsic_charge_e": -0.43}, {"ligand": "OH", "count": 2, "distances_Å": {"W–O": 1.861}, "bond_order": 1.02, "relaxed_force_constant_N_per_m": 459, "ligand's_intrinsic_charge_e": -0.31}], "angles_degrees": {"F–W–F": [93, 175], "F–W–O": [87, 90, 124], "O–W–O": [112]}, "centre's_charge_e": {"intrinsic": 2.1, "Bader": 2.97}, "centre's_intrinsic_spin_population": 0.87, "dipole_moment_D": 1.06, "highest_filled_level_eV": -6.37, "orbital_gap_eV": 3.21, "zero_point_energy_kJ_per_mol": 91.2, "entropy_at_298_K_J_per_mol_K": 378, "strongest_harmonic_infrared_bands_[cm⁻¹,km/mol]": [[535, 176], [632, 230], [714, 271], [864, 201], [3789, 189]], "atoms_Å": "W 0.000 0.000 0.000; F 0.149 -1.231 -1.432; F -0.276 1.315 1.336; F 1.295 -0.842 0.971; O -1.817 -0.379 0.146; H -2.308 0.207 0.735; O 0.346 1.335 -1.251; H 0.403 1.030 -2.165"}}, {"species": "F", "name": "fluorine atom", "formula": "F", "smiles": "[F]", "spin": "doublet", "⟨S²⟩_in_ωB97M-V": 0.752}], "run_times": ["search over shapes, conformers and spins, with the learned potential OrbMol-v2, 2 runs (8 to 9 atoms): 37 to 49 s each on 4 vCPUs (AMD EPYC).", "PBE0-D3(BJ) relaxations and vibrations, in the DFT code, 3 runs (1 to 9 atoms): 4 to 2,306 s each on 4 vCPUs (AMD EPYC).", "single points in four functionals, with PBE0's charges and bond orders, in the DFT code, 3 runs (1 to 9 atoms): 3 to 221 s each on 4 vCPUs (AMD EPYC).", "PBE0 single points without and with spin–orbit coupling, in the DFT code, 3 runs (2 to 9 atoms): 3 to 60 s each on 4 vCPUs (AMD EPYC).", "CCSD(T) in a triple-zeta basis, and MP2 in a quadruple-zeta one, in the DFT code, 2 runs (8 to 9 atoms): 131 to 684 s each on 16 vCPUs (AMD EPYC).", "CCSD(T) in a triple-zeta basis, and MP2 in a quadruple-zeta one, in the DFT code (1 atoms): 4 s on 4 vCPUs (AMD EPYC).", "PBE0-D3(BJ) single points of the two unrelaxed fragments, in the DFT code (8 atoms): 21 s on 4 vCPUs (AMD EPYC)."]}